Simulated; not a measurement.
{"molecule": "V(NMe2)2", "what": "The cross section and rate for the ionisation of bis(dimethylamido)vanadium by electrons, with its polarisability, in the gas", "formula": "C4H12N2V", "ligands": {"NMe2": "dimethylamido"}, "about": "Each species is calculated as one molecule in vacuum, in its lowest form found. Molecules are chosen to fill series, and some have never been made.", "series": ["The ions of M(NMe2)2, in the gas", "The ions of VX2, in the gas", "The ions of V(NMe2)ₙ, in the gas"], "method": {"structure": "The lowest form found of the neutral, a quartet, from starts that the learned potential OrbMol-v2 proposed. It was relaxed in ωB97X-D3(BJ), in PySCF.", "cross_section": "The binary-encounter-Bethe (BEB) model of Kim and Rudd (Phys. Rev. A 50, 3954), a formula with no fitted constant, on the binding and kinetic energies of Hartree–Fock orbitals from PySCF 2.15.1. Those are in def2-TZVP. The level with the largest share (86%) of the orbital that ωB97X-D3(BJ)'s ion lacks is moved to ωB97M-V's vertical ionisation energy, as is any that lies above that, and the others keep Hartree–Fock's energies, which are often too deep. The rates depend strongly on those levels, so they're rougher than the peak. It's the total over all the ions that a collision gives, but leaves out excitation followed by autoionisation. Orbitals of like energies are listed together. Atoms beyond Ne have that basis uncontracted, and SBKJC core potentials, after Huo and Kim (Chem. Phys. Lett. 319, 576). Ionisation from those cores is left out.", "on_G₀W₀'s_levels": "The same sum, on ωB97X-D3(BJ)'s orbitals in that basis, with their binding energies from PySCF's G₀W₀ (density-fitted, by analytic continuation), and with no level moved. Each estimates a band of the photoelectron spectrum, without spin–orbit coupling, though beyond about 20 eV a real band often breaks up into satellites. Levels that DFT puts deeper than 40 eV only keep DFT's energies, and are marked so. A level's make-up is Löwdin's, in the free atoms' orbitals. Each spin has levels of its own, which only roughly stand for the ion's multiplets.", "dipole_and_polarisability": "ωB97M-V without its VV10 term, in PySCF, with all electrons in x2c-TZVPPall and diffuse functions. The polarisability is the electronic part alone, from the dipole in small static fields."}, "checks_against_measurements": ["On 1 measured peak cross section of a transition metal's compound, BEB on Hartree–Fock's levels is off by 0.30 Å² (2.0%), but that is too few to judge. BEB on G₀W₀'s levels is off by 9.7%.", "The rates, and the cross sections away from the peak, aren't checked.", "On 23 measured first photoelectron bands of transition metals' compounds (mostly closed shells), G₀W₀ is off by a mean of 0.25 eV (2.6%) and at most 0.7 eV, which passes the limit of 5% that was set beforehand. Their deeper levels aren't checked.", "On 16 measured polarisabilities (of hydrides, halides, three metallocenes and OsO4), ωB97M-V is off by a mean of 0.31 Å³ (3.6%), which passes the limit of 6% that was set beforehand, as do its trends. It had no case like this one, so this counts as unchecked."], "doubts": ["Some of these results are doubtful; see the notes after them."], "vertical_ionisation_energy_eV": {"ωB97M-V": 6.47, "PBE0-D3(BJ)": 6.41, "r²SCAN-D4": 6.32, "B2GP-PLYP-D3(BJ)": 6.39, "CCSD(T)": 6.47}, "Hartree–Fock_orbitals_[binding_eV,kinetic_eV,electrons]": [[8.4, 40.0, 1], [8.8, 41.2, 2], [9.0, 41.3, 1], [9.1, 74.6, 1, "moved to the ionisation energy"], [10.7, 85.6, 1], [11.3, 118.0, 1], [11.6, 46.4, 1], [11.9, 42.5, 1], [12.0, 79.8, 1], [12.5, 56.6, 1], [13.7, 34.8, 4], [14.3, 27.2, 4], [15.9, 34.0, 4], [16.4, 26.0, 4], [16.5, 28.5, 2], [16.9, 28.9, 1], [17.1, 32.1, 1], [22.0, 40.0, 4], [25.5, 36.6, 4], [31.4, 47.0, 4], [49.6, 73.9, 2], [51.3, 72.3, 1], [57.0, 74.1, 3], [83.3, 40.6, 1], [88.9, 40.8, 1], [305.8, 436.0, 8], [421.7, 601.9, 4]], "BEB_cross_section_Å²": {"8 eV": 0.151, "10 eV": 0.745, "12 eV": 1.61, "15 eV": 3.35, "20 eV": 7.35, "30 eV": 13.3, "50 eV": 18.4, "70 eV": 19.6, "100 eV": 19.3, "200 eV": 15.6, "500 eV": 9.28, "1000 eV": 5.66}, "its_peak": {"eV": 76, "Å²": 19.7}, "BEB_rate_coefficient_for_Maxwellian_electrons_m³_per_s": {"kT = 2 eV": {"value": 9.5e-16, "with_the_methods'_highest_and_lowest_ionisation_energies": [9.5e-16, 9.9e-16]}, "kT = 3 eV": {"value": 5.5e-15, "with_the_methods'_highest_and_lowest_ionisation_energies": [5.5e-15, 5.6e-15]}, "kT = 5 eV": {"value": 2.9e-14, "with_the_methods'_highest_and_lowest_ionisation_energies": [2.9e-14, 3e-14]}, "kT = 10 eV": {"value": 1.4e-13, "with_the_methods'_highest_and_lowest_ionisation_energies": [1.4e-13, 1.4e-13]}}, "on_G₀W₀'s_levels": {"G₀W₀_levels_[binding_eV,kinetic_eV,electrons,make-up]": [[6.7, 74.9, 1, "57% V 3d, 32% V 4s"], [7.1, 80.9, 1, "49% V 3d, 37% N 2p"], [7.1, 115.4, 1, "94% V 3d"], [7.8, 77.0, 1, "50% V 3d, 37% N 2p"], [7.9, 42.3, 1, "73% N 2p"], [8.2, 44.3, 1, "65% N 2p"], [8.3, 50.1, 1, "57% N 2p, 21% V 3d"], [10.6, 51.8, 2, "48% N 2p"], [11.0, 45.4, 1, "45% N 2p, 21% C 2p"], [11.1, 51.0, 1, "38% N 2p, 23% C 2p"], [13.0, 34.4, 4, "51% C 2p, 33% H 1s"], [13.7, 27.9, 4, "59% C 2p, 38% H 1s"], [14.8, 35.0, 4, "48% C 2p, 28% N 2p"], [15.2, 26.9, 5, "53% C 2p, 26% H 1s"], [15.4, 28.9, 1, "52% C 2p, 27% H 1s"], [15.7, 30.2, 2, "46% C 2p, 24% H 1s"], [19.6, 41.1, 4, "32% H 1s, 24% C 2p"], [22.7, 37.9, 4, "47% C 2s, 32% H 1s"], [26.9, 47.8, 4, "41% N 2s, 28% C 2s"], [44.6, 73.5, 2, "100% V 3p", "DFT's"], [45.9, 72.2, 1, "97% V 3p", "DFT's"], [48.1, 73.7, 3, "98% V 3p", "DFT's"], [72.7, 40.3, 1, "98% V 3s", "DFT's"], [75.5, 40.6, 1, "98% V 3s", "DFT's"], [280.0, 435.6, 8, "99% C 1s", "DFT's"], [391.0, 601.4, 4, "100% N 1s", "DFT's"]], "BEB_cross_section_Å²": {"8 eV": 0.24, "10 eV": 1.29, "12 eV": 2.5, "15 eV": 4.71, "20 eV": 9.5, "30 eV": 16.2, "50 eV": 21.6, "70 eV": 22.8, "100 eV": 22.2, "200 eV": 17.7, "500 eV": 10.5, "1000 eV": 6.4}, "its_peak": {"eV": 74, "Å²": 22.8}, "BEB_rate_coefficient_for_Maxwellian_electrons_m³_per_s": {"kT = 2 eV": 1.5e-15, "kT = 3 eV": 8e-15, "kT = 5 eV": 3.9e-14, "kT = 10 eV": 1.7e-13}, "agreement": "Its first level, at 6.75 eV, is 4% above ωB97M-V's vertical ionisation energy. Its peak is 16% above that on Hartree–Fock's levels, and its rate at kT = 3 eV is 45% above theirs."}, "in_ωB97M-V": {"dipole_moment_D": 1.27, "mean_polarisability_Å³": 17.1}, "atoms_in_ωB97X-D3(BJ)_Å": "V 0.000 0.000 0.000; C -2.340 -0.324 -1.142; N -1.383 0.758 -1.018; C -1.748 1.947 -1.742; H -2.476 -0.671 -2.186; H -3.338 -0.066 -0.733; H -1.992 -1.215 -0.566; H -1.850 1.759 -2.830; H -0.978 2.721 -1.604; H -2.714 2.363 -1.390; C 1.982 -0.272 1.681; N 1.848 0.141 0.297; C 3.078 0.585 -0.302; H 0.993 -0.602 2.083; H 2.666 -1.134 1.810; H 2.326 0.543 2.351; H 3.847 -0.215 -0.308; H 3.513 1.453 0.234; H 2.899 0.888 -1.345", "notes_on_the_results": {"doubts": ["In the reference determinant of CCSD(T), V(NMe2)2⁺ at the neutral's structure is a mixture of spins (⟨S²⟩ is 2.20, against 2.00 for a pure triplet), which makes CCSD(T) and B2GP-PLYP-D3(BJ) less sure."]}, "run_times": ["ωB97X-D3(BJ) relaxations of a neutral species, with its vibrations, and its single points in four functionals and with spin–orbit coupling, and its ions at that structure, its Hartree–Fock orbitals and its dipole in small fields, in PySCF (19 atoms): 2,237 s on 8 vCPUs (AMD EPYC).", "ωB97X-D3(BJ) single points of a neutral and its cation, with the neutral's Hartree–Fock orbitals and G0W0 levels, in PySCF (19 atoms): 292 s on 8 vCPUs (AMD EPYC)."]}